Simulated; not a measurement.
{"formula": "Sr5C4S", "space_group": "Cm", "property": "magnetic ground state among collinear orders", "method": {"name": "r²SCAN", "program": "dft", "known_error": "On metals with no moment on V to Ni or in an f shell in our tests, it told rightly whether a magnet has a net moment or is an antiferromagnet in 4 of 7, gave moments to 7 of 18 that have no magnetic order, and made weak magnets' moments several times too large. Its competing phases and elements may have used any of our builds. Put on one zero, their energies agreed within 0.13 meV per atom in nine of ten, but about one magnetic run in fifty ended in another state."}, "notes": ["The moments are spins alone, and a site's is that within a sphere whose radius is about 0.4 of its atom's shortest bond.", "A label such as Sr2 counts that element's sites, in the structure's order.", "r²SCAN can give a metal moments that are too large, or that the real one lacks, and can choose the wrong order."], "caution": "Some of these results are doubtful; see the notes after them.", "structure": {"cell": {"a": 13.492, "b": 5.764, "c": 9.52, "beta": 131.13}, "sites": [["Sr", "2a", 0, 0, 0], ["Sr", "2a", 0.1827, 0, 0.6134], ["Sr", "2a", 0.3758, 0, 0.2032], ["Sr", "2a", 0.5669, 0, 0.7649], ["Sr", "2a", 0.767, 0, 0.4044], ["C", "2a", 0.0198, 0, 0.7077], ["C", "2a", 0.1348, 0, 0.8668], ["C", "2a", 0.6259, 0, 0.5327], ["C", "2a", 0.7437, 0, 0.6881], ["S", "2a", 0.2744, 0, 0.4]], "relaxed_in": "r²SCAN", "starting_structure": "a calculated one from the Open Quantum Materials Database"}, "values": {"magnetic_order": "antiferromagnetic", "kind_of_order_is_decided_in_this_method": true, "net_moment_μB_per_formula_unit": 0.0, "site_moments_μB": {"Sr2": [0.06, -0.06]}, "list_of_orders": [{"order": "the ground state's order", "energy_meV_per_magnetic_atom": -47}, {"order": "parallel spins", "energy_meV_per_magnetic_atom": 0}, {"order": "parallel spins with another filling of the orbitals", "energy_meV_per_magnetic_atom": 10.5}, {"order": "no moments", "energy_meV_per_magnetic_atom": 91}]}, "ground_state": {"method": "r²SCAN", "program": "dft", "energy_above_hull_meV_per_atom": 84}, "notes_on_the_results": {"notes": ["By their coarse meshes of k-points, the list's energies can be several meV off.", "Spins are parallel out to 5.76 Å, and opposed in all of the Sr2–Sr2 pairs at 7.34 Å and in all at 7.74 Å. The spins form alternating (100) layers, 5.1 Å apart.", "This is the lowest state found from seven collinear starts. The list's distances and energies, per magnetic atom, are from rougher runs with fewer k-points, on the structure relaxed from parallel spins. With the two compared states relaxed and with the full k-points, this state lies 56 meV per magnetic atom below parallel spins. Most of the moment lies outside the spheres of the atoms that count as magnetic, so these energies aren't couplings between those atoms' spins. The atoms that count as magnetic here are 1/5 of the Sr."]}}